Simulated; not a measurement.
{"formula": "Na2HfGeSe4", "space_group": "P2/m", "property": "Bader charges", "method": {"name": "r²SCAN, with Bader's analysis of the density", "program": "our DFT code", "known_error": "In our tests on over 100 crystals, our DFT code's and VASP's mean charges of an element differed by 0.01 e in the median, and by about 0.3 e at most, in perchlorates, where our DFT code's match a calculation with all the electrons."}, "notes": ["Sites are numbered by element in the order of the structure's list, and are given only where an element's atoms differ by 0.05 e or more.", "A Bader charge is not an oxidation state: in a salt it's usually smaller, and in an alloy it also counts how the atoms share the space.", "Our own script averages the atoms' charges, and gives any maximum of the density on a bond between two like atoms of a non-metal or metalloid to those atoms.", "The values leave out spin–orbit coupling."], "structure": {"cell": {"a": 6.963, "b": 3.947, "c": 7.165, "beta": 107.78}, "sites": [["Na", "1a", 0, 0, 0], ["Na", "1e", 0.5, 0.5, 0], ["Hf", "1f", 0, 0.5, 0.5], ["Ge", "1g", 0.5, 0, 0.5], ["Se", "2m", 0.2304, 0, 0.7174], ["Se", "2n", 0.246, 0.5, 0.28]], "relaxed_in": "r²SCAN", "starting_structure": "a calculated one from the Alexandria database"}, "values": {"mean_charges_e": {"Na": 0.86, "Hf": 2.1, "Ge": 0.8, "Se": -1.15}, "charges_of_unlike_sites_e": {"Se1": -1.2, "Se2": -1.11}, "mean_basin_volumes_Å3": {"Na": 9.6, "Hf": 13.6, "Ge": 17.4, "Se": 34.3}}, "ground_state": {"method": "r²SCAN", "program": "our DFT code", "energy_above_hull_meV_per_atom": 43, "magnetic_order": "none"}, "notes_on_the_results": {"notes": ["The remaining notes are on the crystal's structure and ground state.", "At its size, the gap in r²SCAN is typically 20 to 40% too narrow, by our tests, and can be under half the real one."]}, "run_times": {"this_property": ["Our DFT code, r²SCAN single point with Bader charges (8 atoms, 240 k-points): 42 s on 4 vCPUs (Intel Xeon)."]}}